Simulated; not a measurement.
{"formula": "AgMg2AlS4", "space_group": "I-42m", "property": "spin–orbit splittings at the band edges", "method": {"name": "r²SCAN with spin–orbit coupling", "program": "dft", "known_error": "In our tests on 11 semiconductors with no atom heavier than tellurium, r²SCAN's split-off energies were typically 5% under the measured ones (in Carrier and Wei, arXiv:cond-mat/0403409), while its gaps are usually too narrow, and its spin splittings have had only one test against measurement (Sakano et al., arXiv:1205.3005)."}, "notes": ["The bands, and so the gap, were made self-consistent with spin–orbit coupling, with no atom moved.", "Coordinates of k are in the reciprocal axes of the conventional cell.", "The remaining notes are on the crystal's structure and ground state.", "r²SCAN puts Cu's and Ag's filled d levels too high, so such a compound's gap is typically 0.6 to 1.1 eV too narrow, and can close."], "values": {"r²SCAN_gap_without_the_coupling_eV": 2.95, "r²SCAN_gap_with_the_coupling_eV": 2.93, "valence_top_at": "near k = (0.63, 0, 0)", "conduction_bottom_at": "Γ", "valence_spin_splitting_meV": 20, "conduction_spin_splitting_meV": 0, "conduction_spin_splitting_coefficient_α_eV_Å": "under 0.05"}, "structure": {"cell": {"a": 5.718, "c": 10.75}, "sites": [["Ag", "2a", 0, 0, 0], ["Mg", "4d", 0, 0.5, 0.25], ["Al", "2b", 0, 0, 0.5], ["S", "8i", 0.2265, 0.2265, 0.3772]], "relaxed_in": "r²SCAN", "starting_structure": "a calculated one, made by putting other elements into a structure from the Materials Project or the Crystallography Open Database and relaxing it with the learned potential PET-OMat"}, "ground_state": {"method": "r²SCAN", "program": "dft", "energy_above_hull_meV_per_atom": 8, "magnetic_order": "none"}, "notes_on_the_results": {"notes": ["Without the coupling, neither edge is a threefold level that lies clear of the other bands, so no split-off energy is given.", "Spins at the valence edge: the band's two branches lie 20 meV apart. The edge is a valley away from the k-points at which time reversal makes them meet, so it has no Rashba coefficient.", "Spins at the conduction edge: the band's two branches lie within 1 meV of each other. Near Γ they have no splitting that is linear in k, or one with a coefficient under 0.05 eV Å."]}, "run_times": {"this_property": ["r²SCAN+SOC single point with band energies (8 atoms, 75 k-points, with a search for the band edges): 55 s on 16 vCPUs (AMD EPYC)."]}}